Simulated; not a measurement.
{"formula": "SrLaSn", "space_group": "P6_3/mmc", "property": "relaxed structure and formation energy", "method": {"name": "r²SCAN", "program": "dft", "known_error": "On alloys and other crystals with few anions or none in our tests, it missed measured formation enthalpies by 0.05 eV per atom and volumes by 1.5% on average. Its competing phases and elements may have used any of our builds. Put on one zero, their energies agreed within 0.13 meV per atom in nine of ten, but about one magnetic run in fifty ended in another state."}, "notes": ["A learned potential took the relaxation's first steps, and DFT finished it. No distortion of lower symmetry was looked for, except any that an order of spins or orbitals brings, so the crystal may be unstable against one.", "The values with spin–orbit coupling rest on a further run, with no atom moved. All the others leave it out.", "The hull is built from a list of measured and predicted phases of these elements, in the same method. Most of those were relaxed by a learned potential and then loosely by DFT, which in a few left the potential's cell as it was.", "The states at the Fermi level are averaged over about 0.1 eV.", "Our list of phases has no other structure of this formula, so none was compared.", "r²SCAN puts grey tin, the reference for Sn, about 0.1 eV per atom too far below white tin, the metal (against the real difference in Mehl et al., arXiv:2010.07168). So a metal's formation energy can be about 0.1 eV too high for each Sn atom, as our fit to measured intermetallics also finds, with a wide scatter. That changes its energy above the hull only where elemental Sn is a competing phase."], "structure": {"cell": {"a": 5.691, "c": 7.208}, "sites": [["Sr", "2a", 0, 0, 0], ["La", "2c", "1/3", "2/3", 0.25], ["Sn", "2d", "1/3", "2/3", 0.75]], "relaxed_in": "r²SCAN", "before_relaxation": {"source": "a calculated one from the Open Quantum Materials Database", "space_group": "P6_3/mmc", "cell": {"a": 5.692, "c": 7.186}, "sites": [["Sr", "2a", 0, 0, 0], ["La", "2c", "1/3", "2/3", 0.25], ["Sn", "2d", "1/3", "2/3", 0.75]]}}, "values": {"formation_energy_eV_per_atom": -0.652, "energy_above_hull_meV_per_atom": 94, "cohesive_energy_eV_per_atom": 3.65, "band_gap_eV": 0.0, "states_at_fermi_level_per_eV_per_atom": 0.77, "unenhanced_sommerfeld_coefficient_mJ_per_K2_per_mol_of_atoms": 1.81, "density_g_per_cm3": 5.67, "volume_Å3_per_atom": 33.69, "magnetic_order": "none", "formation_energy_with_spin_orbit_eV_per_atom": -0.654, "band_gap_with_spin_orbit_eV": 0.0, "states_at_fermi_level_with_spin_orbit_per_eV_per_atom": 0.77, "dimensions_of_bonding": 3, "is_polar": false, "nearest_neighbours_Å": {"La–Sn": 3.29, "Sr–Sr": 3.6}, "neighbours": {"Sr": "2 Sr at 3.60 Å, 6 La at 3.75 Å and 6 Sn at 3.75 Å", "La": "5 Sn (3 at 3.29 and 2 at 3.60 Å) and 6 Sr at 3.75 Å", "Sn": "5 La (3 at 3.29 and 2 at 3.60 Å) and 6 Sr at 3.75 Å"}, "lowest_mixture_of_other_formulas": [{"formula": "Sr2Sn", "space_group": "Pnma", "share_of_atoms": 0.5, "formation_energy_eV_per_atom": -0.753, "structure_is_from": "the Materials Project"}, {"formula": "La5Sn3", "space_group": "P6_3/mcm", "share_of_atoms": 0.333, "formation_energy_eV_per_atom": -0.832, "structure_is_from": "the Materials Project"}, {"formula": "La3Sn", "space_group": "Pm-3m", "share_of_atoms": 0.167, "formation_energy_eV_per_atom": -0.556, "structure_is_from": "the Materials Project"}], "energy_above_that_mixture_meV_per_atom": 94}, "notes_on_the_results": {"notes": ["The formation energy is relative to fcc Sr (ferromagnetic in r²SCAN, unlike the real metal; the moments lower that metal by about 8 meV per Sr atom), double hcp La and grey Sn.", "No lower state came from starting with parallel or opposed spins. The first, coarse run had moments, which died in the relaxation."]}, "run_times": {"relaxation_and_ground_state": ["The learned potential PET-MAD, first guess at the structure, which DFT may not use (6 atoms): 11 s on 4 vCPUs (AMD EPYC).", "r²SCAN single point, 11 runs: from 6 s (6 atoms, 180 k-points, light settings) to 23 s (12 atoms, 90 k-points, spin-polarised, light settings) on 4 vCPUs (AMD EPYC), summing to 2.6 min.", "r²SCAN single point (12 atoms, 108 k-points, spin-polarised, light settings): 10 s on 16 vCPUs (AMD EPYC).", "r²SCAN relaxation, 2 runs (6 atoms, 294 k-points, spin-polarised, 4 steps): 9 to 12 s each on 16 vCPUs (AMD EPYC).", "r²SCAN single point with band energies (6 atoms, 294 k-points, bands at 109 k-points): 15 s on 4 vCPUs (AMD EPYC).", "r²SCAN single point with density of states (6 atoms, 100 k-points, 800-point k-mesh for the density of states): 14 s on 4 vCPUs (AMD EPYC).", "r²SCAN+SOC single point with density of states (6 atoms, 100 k-points, 800-point k-mesh for the density of states): 10 s on 16 vCPUs (AMD EPYC).", "Together these used 24 vCPU-minutes."]}}